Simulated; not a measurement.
{"formula": "MnSn2O6", "space_group": "P4_2/mnm", "property": "lattice thermal conductivity", "of": {"temperature_K": 600}, "method": {"name": "the phonons' Boltzmann equation with three-phonon, four-phonon and isotope scattering but none by spins, and wave-like tunnelling between branches, on forces from r²SCAN+U", "program": "The DFT code, phono3py 4.13 and FourPhonon 1.3, with our own scripts for the force constants", "known_error": "In our test of r²SCAN near 300 K on 44 crystals that are bonded in three dimensions, it lay typically 13% above single crystals' measured values and 50% above polycrystals', and one in ten was off by a factor of 2. None of those was a metal or a magnet, or held hydrogen."}, "notes": ["The conductivity is a mean over directions, for the perfect lattice as it is at 0 K, whether or not that survives to this temperature.", "The force constants were fitted to the forces in 66 randomly displaced supercells, with Born charges found by perturbation theory with PBEsol+U, on the crystal as relaxed in that, with a U of 3.9 eV on Mn.", "The forces are those of the ferromagnetic state that was calculated, at 0 K. Heat that the spins carry is left out, and so is their scattering of phonons. That scattering would lower the lattice's part, above all where the spins are disordered. In our test at 300 K, MnF₂, MnO and MnTe, and NiO and Fe₂O₃ with a U, came out at 0.7 to 1.4 times their measured conductivities, but Cr₂O₃ at 3.4 times.", "The strongest bonds set the cubic forces' share, which says little of a loosely held atom.", "The carriers' medians are weighted by the heat that each mode carries, and that of the free path needn't be the product of the other two. These medians follow whichever modes still carry the heat, so more scattering can raise them.", "Branches are counted from the lowest at each wavevector.", "The phonons' mesh has 405 wavevectors, and a listed mode's share of the heat is that of all its equivalent wavevectors together. The modes nearest Γ also stand for the longer waves that the mesh misses, so their shares, and those of the lowest frequencies, depend on the mesh.", "Tunnelling between branches is in the conductivity, and is left out of the shares of the heat and of the medians.", "The crystal is taken as perfectly ordered, and any mixing of its elements on one kind of site, as in a solid solution, would usually lower the conductivity, and greatly if their masses differ widely.", "An element's sites are numbered in the order in which the structure lists them.", "The heat capacity and the diffusivity too are the vibrations' alone.", "Wavevectors q are in the reciprocal axes of the conventional cell.", "The values leave out spin–orbit coupling.", "The remaining notes are on the crystal's structure and ground state.", "In our tests on oxides, the gap in r²SCAN with a U missed measured ones by 0.5 eV on average, and was about as often too wide as too narrow.", "r²SCAN+U can choose the wrong magnetic order, or give one to a crystal that really has none."], "values": {"conductivity_W_per_m_K": 13, "conductivity_by_axis_W_per_m_K": {"a": 12, "b": 12, "c": 14}, "isotopically_pure_conductivity_W_per_m_K": 13, "conductivity_in_100_nm_grains_W_per_m_K": 8.3, "conductivity_by_axis_within_one_100_nm_grain_W_per_m_K": {"a": 8.4, "b": 8.4, "c": 8.2}, "frequency_below_which_heat_is_carried_in_100_nm_grains_cm-1": {"50%": 110, "90%": 258}, "percent_of_heat_by_the_lowest_three_branches_in_100_nm_grains": 55, "lattice_thermal_diffusivity_mm2_per_s": 3.8, "isochoric_heat_capacity_MJ_per_m3_K": 3.4, "heat_carriers": {"median_free_path_nm": 42, "median_speed_km_per_s": 3.8, "median_lifetime_ps": 9.4, "percent_of_heat_capacity_that_carries_half_the_heat": 0.94}, "frequency_below_which_heat_is_carried_cm-1": {"50%": 85, "90%": 219}, "percent_of_heat_by_frequency_cm-1": {"0 to 50": 16, "50 to 100": 42, "100 to 150": 23, "150 to 200": 7, "200 to 250": 5, "250 to 300": 4, "over 300": 3}, "percent_of_heat_by_branch": {"1": 28, "2": 18, "3": 21, "4": 6, "5": 6, "6": 2, "7 to 54": 18}, "modes_that_carry_the_most_heat": [{"branch": 3, "at": "q = (0, 0, 1/5)", "equivalent_wavevectors": 2, "frequency_cm-1": 60, "speed_km_per_s": 8.3, "lifetime_ps": 55, "percent_of_heat": 5.2}, {"branch": 3, "at": "q = (1/9, 0, 1/5)", "equivalent_wavevectors": 8, "frequency_cm-1": 80, "speed_km_per_s": 7.4, "lifetime_ps": 18, "percent_of_heat": 5.1}, {"branch": 1, "at": "q = (1/9, 0, 1/5)", "equivalent_wavevectors": 8, "frequency_cm-1": 42, "speed_km_per_s": 3.8, "lifetime_ps": 50, "percent_of_heat": 3.9}, {"branch": 3, "at": "q = (1/9, 0, 0)", "equivalent_wavevectors": 4, "frequency_cm-1": 51, "speed_km_per_s": 6.3, "lifetime_ps": 26, "percent_of_heat": 3.4}, {"branch": 1, "at": "q = (1/9, 0, 0)", "equivalent_wavevectors": 4, "frequency_cm-1": 33, "speed_km_per_s": 4.0, "lifetime_ps": 54, "percent_of_heat": 2.8}, {"branch": 1, "at": "q = (2/9, 1/9, 1/5)", "equivalent_wavevectors": 16, "frequency_cm-1": 65, "speed_km_per_s": 4.2, "lifetime_ps": 16, "percent_of_heat": 2.2}, {"branch": 1, "at": "q = (1/9, 1/9, 1/5)", "equivalent_wavevectors": 8, "frequency_cm-1": 41, "speed_km_per_s": 3.4, "lifetime_ps": 37, "percent_of_heat": 2.1}, {"branch": 2, "at": "q = (1/9, 1/9, 1/5)", "equivalent_wavevectors": 8, "frequency_cm-1": 62, "speed_km_per_s": 4.6, "lifetime_ps": 20, "percent_of_heat": 2.0}], "heat_capacity_weighted_anharmonic_linewidth_percent_of_frequency": 1.9, "cubic_forces_at_classical_thermal_displacements_percent_of_harmonic": 19, "four_phonon_percent_of_heat_carrying_phonons_scattering": 7, "tunnelling_percent_of_conductivity": 4}, "structure": {"cell": {"a": 4.641, "c": 9.306}, "sites": [["Mn", "2a", 0, 0, 0], ["Sn", "4e", 0, 0, 0.3339], ["O", "4f", 0.2928, 0.2928, 0], ["O", "8j", 0.3123, 0.3123, 0.3425]], "relaxed_in": "r²SCAN+U (U = 1.7 eV on Mn)", "starting_structure": "a calculated one from the Alexandria database"}, "ground_state": {"method": "r²SCAN+U", "program": "dft", "energy_above_hull_meV_per_atom": 40, "magnetic_order": "ferromagnetic"}, "notes_on_the_results": {"notes": ["The conductivity would be 7% higher without four-phonon scattering, and 1% higher in the relaxation-time approximation.", "Our own correction for the longest sound waves, which phono3py's mesh samples poorly, gives 13% of the conductivity.", "The grains' walls are taken to scatter every phonon. The conductivity in grains includes 0.51 W/(m K) of tunnelling, which was calculated again with the walls' scattering added to the modes' widths. The values by axis within one grain include tunnelling.", "Tunnelling isn't calculated again for the mean values without four-phonon scattering and with one isotope of each element, but is held at 0.50 W/(m K).", "By the fitted force constants, the lowest optical mode at Γ is 106 cm⁻¹, moving the atoms mostly perpendicular to c, with 93% of its kinetic energy on Sn; and the lowest mode of the waves that double the cell, at Z, is 69 cm⁻¹, moving the atoms mostly perpendicular to c, with 72% of its kinetic energy on Sn, 17% on O (11% on O2) and 11% on Mn. A mode can be low because its atoms are heavy, so these shares needn't show which atom is held most loosely.", "A separate calculation of its harmonic spectrum, by frozen waves, found no imaginary mode at its own wavevectors."]}, "run_times": {"this_property": ["Drawing of randomly displaced supercells: 2 s on 4 vCPUs (AMD EPYC).", "r²SCAN+U single point, 70 runs (spin-polarised): from 16 s (54 atoms, 12 k-points) to 2.2 min (90 atoms, 3×3×3 k-mesh) on 16 vCPUs, summing to 41 min.", "PBEsol+U single point, 3 runs (18 atoms, spin-polarised): from 11 s (75 k-points) to 28 s (256 k-points) on 4 vCPUs (AMD EPYC), summing to 62 s.", "PBEsol+U relaxation (18 atoms, 100 k-points, spin-polarised, 6 steps): 11 s on 16 vCPUs (AMD EPYC).", "PBEsol+U single point with band energies (18 atoms, 192 k-points, bands at 66 k-points, spin-polarised): 13 s on 16 vCPUs (AMD EPYC).", "PBEsol+U single point with band energies, 3 runs (18 atoms, 192 k-points, spin-polarised): from 24 s (bands at 6 k-points) to 26 s (bands at 4 k-points) on 4 vCPUs (AMD EPYC), summing to 76 s.", "PBEsol+U DFPT permittivity and Born charges with their ground state (18 atoms, 128 k-points, further k-points of its own for the field's response, spin-polarised): 52 s on 16 vCPUs (AMD EPYC).", "phono3py and FourPhonon, phonon Boltzmann transport with three-phonon scattering and randomly sampled four-phonon processes, after a fit of force constants to given forces (18 atoms, 405 three-phonon q-points): 2.3 min on 16 vCPUs (AMD EPYC).", "Together these used 12 vCPU-hours."]}}